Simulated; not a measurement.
{"formula": "Ac3Cu2AlO9", "space_group": "P-3m1", "property": "electric field gradients and quadrupole couplings", "method": {"name": "r²SCAN", "program": "dft", "known_error": "In our tests on 74 crystals, none a known magnet or with a U, 83 quadrupole couplings lay typically 10% from the measured ones, but small ones can be far off, and in four salts with nearly degenerate d orbitals Fe's Mössbauer splittings were mostly 1.6 to 3 times too large."}, "notes": ["The gradients are for atoms at rest. Vzz is the tensor's principal value of largest size. A coupling is the size of eQVzz/h, for the isotope's tabulated quadrupole moment Q (Stone, IAEA, INDC(NDS)-0833, 2021). A site's number counts its element's sites in the structure's order.", "We haven't compared a gradient at Ac1 and Ac2 with measurement, so the known error doesn't cover it.", "The gradients are those of the magnetic state, whose order, uneven filling of the orbitals or slight distortion can give a site a gradient or an asymmetry that the structure's symmetry forbids. Where it makes a site's atoms differ, the largest is given. An NQR line leaves out the hyperfine field of that order, which would split it.", "The values leave out spin–orbit coupling.", "The remaining notes are on the crystal's structure and ground state.", "r²SCAN can choose the wrong magnetic order, or give one to a crystal that really has none."], "caution": "The crystal's structure or ground state is in some doubt; see the notes after the results.", "values": {"sites": {"Cu": {"Vzz_1e21_V_per_m2": 0.23, "asymmetry": 0.0, "Vzz_axis": "along c", "isotope": "63Cu", "quadrupole_coupling_size_MHz": 1.25, "highest_NQR_line_MHz": 0.625}, "Al": {"Vzz_1e21_V_per_m2": 0.105, "asymmetry": 0.0, "isotope": "27Al", "quadrupole_coupling_size_MHz": 0.373, "highest_NQR_line_MHz": 0.112}, "Ac1": {"Vzz_1e21_V_per_m2": -2.0, "asymmetry": 0.0}, "Ac2": {"Vzz_1e21_V_per_m2": 0.71, "asymmetry": 0.0}, "O1": {"Vzz_1e21_V_per_m2": 14.6, "asymmetry": 0.0, "isotope": "17O", "quadrupole_coupling_size_MHz": 9.05, "highest_NQR_line_MHz": 2.71}, "O2": {"Vzz_1e21_V_per_m2": 7.05, "asymmetry": 0.02, "isotope": "17O", "quadrupole_coupling_size_MHz": 4.37, "highest_NQR_line_MHz": 1.31}}}, "structure": {"cell": {"a": 5.52, "c": 6.749}, "sites": [["Cu", "2d", "1/3", "2/3", 0.3308], ["Al", "1a", 0, 0, 0], ["Ac", "1b", 0, 0, 0.5], ["Ac", "2d", "1/3", "2/3", 0.8339], ["O", "3f", 0.5, 0, 0.5], ["O", "6i", 0.1631, 0.8369, 0.1625]], "relaxed_in": "r²SCAN", "starting_structure": "a calculated one from the Alexandria database"}, "ground_state": {"method": "r²SCAN", "program": "dft", "energy_above_hull_meV_per_atom": 28, "magnetic_order": "antiferromagnetic"}, "notes_on_the_results": {"notes": ["By Löwdin's projections, Cu's d orbitals hold 9.06 electrons, and dxy + dx²−y² − (dxz + dyz)/2 − dz² is 0.00, with z along the axis of Vzz. These counts move charge from anions to cations, so they compare only between sites with like neighbours, and to about 0.03 electron. A positive imbalance makes Vzz more positive, but uneven p orbitals, which aren't counted, often outweigh it.", "The remaining notes are on the crystal's structure and ground state.", "Without a U, the gap in r²SCAN of a compound with moments on an open d shell can be several times too narrow."]}, "run_times": {"this_property": ["r²SCAN single point with electric field gradients (15 atoms, 288 k-points, spin-polarised): 40 s on 16 vCPUs (Intel Xeon).", "r²SCAN single point (15 atoms, 288 k-points, spin-polarised): 22 s on 16 vCPUs (AMD EPYC).", "Together these used 17 vCPU-minutes."]}}